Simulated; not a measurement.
{"formula": "Ca4AsP2", "space_group": "I-42d", "property": "optical response and colour of a metal", "method": {"name": "r²SCAN", "program": "dft", "known_error": "In our tests on 21 metals, its reflectance near 633 nm missed the measured one by 4 percentage points in the median, but by 19 to 28 in copper, TiN and AuAl₂, and in an earlier test by 38 in VN."}, "notes": ["The spectrum is that of independent particles, without local fields or spin–orbit coupling. The free electrons' damping isn't calculated, but taken as 0.1 eV. The transitions between bands are smeared by 0.1 eV, and their lifetimes, which would smooth peaks and dips, are left out.", "A reflectance is a flat surface's at normal incidence, and the colour is that of its mirror reflection in daylight. They and ε are means over polarisations. The film is free-standing and has that mean ε, and the sunlight is AM1.5G. The sphere is far smaller than the wavelength, and a value for a range is a mean over photon energy.", "The lowest plasmon is taken as the first energy at which ε₁ rises through zero with an ε₂ under 2, or under 5 if that zero is sharp. The strongest peak of energy loss can lie far higher."], "values": {"unscreened_plasma_energy_of_free_electrons_eV": 1.88, "polarisation_of_plasmon_and_onset": "none, as they are those of the mean ε", "lowest_plasmon_eV": 1.44, "interband_onset_eV": null, "width_of_clear_window_above_plasmon_eV": 0.0, "reflectance_percent": {"450 nm": 32, "550 nm": 20, "633 nm": 14, "650 nm": 13}, "permittivity_at_633_nm": {"ε1": 4.8, "ε2": 0.33}, "interband_ε2": {"0.5 eV": 43, "0.75 eV": 9.3, "1 eV": 5.8, "1.25 eV": 4.5, "1.5 eV": 1.4, "2 eV": 0.26, "3 eV": 8.4, "5 eV": 8.6}, "colour_CIELAB": {"L*": 52, "a*": -1, "b*": -19, "C*": 19}, "sunlight_absorbed_by_an_opaque_piece_percent": 70, "daylight_through_a_10_nm_film_percent": 87, "width_of_hyperbolic_range_eV": 0.0, "absorption_of_a_small_sphere_in_water_um2_per_um3": {"400 to 700 nm": 2.7, "700 to 1350 nm": 16}, "mean_interband_ε2_from_800_to_2500_nm": 9.1}, "structure": {"cell": {"a": 8.8, "c": 8.744}, "sites": [["Ca", "16e", 0.0705, 0.1783, 0.3083], ["As", "4a", 0, 0, 0], ["P", "8d", 0.3737, 0.25, 0.125]], "relaxed_in": "r²SCAN", "starting_structure": "a calculated one from the Alexandria database"}, "ground_state": {"method": "r²SCAN", "program": "dft", "energy_above_hull_meV_per_atom": 68, "magnetic_order": "none"}, "notes_on_the_results": {"notes": ["The mean ε₁ first rises through zero at 0.25 eV, but with an ε₂ of 57 that is too damped to count as a plasmon. The lowest zero that is sharp, or has little loss, is the plasmon at 1.44 eV. By axis, the lowest plasmons are: 1.43 eV (a zero at 0.24 eV is too damped) across c and 1.46 eV (a zero at 0.25 eV is too damped) along c.", "Up to 8 eV, the mean ε₂ of the transitions between bands has local peaks of 11 at 3.2 eV and 9.1 at 5.4 eV. It is already over 1 at 0.3 eV, the lowest energy that is looked at, so no onset is given. But it falls under 1 higher up. Counting only energies below 5 eV, it stays there longest from 1.60 eV, and that stretch ends at 2.58 eV. It is over 1 at the plasmon, so no clear window, in which it would stay under 1, opens there.", "Between 0.5 and 5 eV, a small sphere of it in water absorbs with its most prominent peak at 1.32 eV, where its cross-section for each volume is 31 μm² per μm³ and ε is −2.0 + 3.5i for the polarisation that absorbs most. The sphere's plasmon needs ε₁ near −3.5 and a small ε₂.", "From 5.64 eV to 5.86 eV, ε₁ is negative for one polarisation and positive for another, and that is the widest of several such stretches. But to count as hyperbolic it has to be larger in size than ε₂ in both, and no such range is 0.05 eV wide. Within that stretch it comes nearest at 5.76 eV, where ε is −0.28 + 7.5i across c and 0.36 + 7.4i along c."]}, "run_times": {"this_property": ["r²SCAN single point with independent-particle optics (14 atoms, 192 k-points, 200 bands, k·p interpolation between the k-points): 2.1 min on 4 vCPUs (AMD EPYC)."]}}